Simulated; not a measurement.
{"formula": "RbSnGeTe3", "space_group": "Cmcm", "property": "Bader charges", "method": {"name": "r²SCAN+rVV10, with Bader's analysis of the density", "program": "our DFT code", "known_error": "In our tests on over 100 crystals, our DFT code's and VASP's mean charges of an element differed by 0.01 e in the median, and by about 0.3 e at most, in perchlorates, where our DFT code's match a calculation with all the electrons."}, "notes": ["Sites are numbered by element in the order of the structure's list, and are given only where an element's atoms differ by 0.05 e or more.", "A Bader charge is not an oxidation state: in a salt it's usually smaller, and in an alloy it also counts how the atoms share the space.", "Our own script averages the atoms' charges, and gives any maximum of the density on a bond between two like atoms of a non-metal or metalloid to those atoms.", "Electrons between the atoms, as in an electride, count as an atom's unless the density has a maximum there.", "The values leave out spin–orbit coupling."], "values": {"mean_charges_e": {"Rb": 0.79, "Sn": 0.73, "Ge": 0.33, "Te": -0.62}, "charges_of_unlike_sites_e": {"Te1": -0.53, "Te2": -0.67}, "mean_basin_volumes_Å3": {"Rb": 29.4, "Sn": 26.2, "Ge": 21.7, "Te": 45.7}}, "structure": {"cell": {"a": 4.918, "b": 14.697, "c": 11.864}, "sites": [["Rb", "4c", 0, 0.2533, 0.25], ["Sn", "4a", 0, 0, 0], ["Ge", "4c", 0, 0.5267, 0.25], ["Te", "4c", 0, 0.9412, 0.25], ["Te", "8f", 0, 0.3672, 0.5693]], "relaxed_in": "r²SCAN+rVV10", "starting_structure": "a calculated one from the Open Quantum Materials Database"}, "ground_state": {"method": "r²SCAN+rVV10", "program": "our DFT code", "energy_above_hull_meV_per_atom": 42, "magnetic_order": "none"}, "run_times": {"this_property": ["Our DFT code, r²SCAN+rVV10 single point with Bader charges (12 atoms, 240 k-points): 21 s on 16 vCPUs (Intel Xeon)."]}}